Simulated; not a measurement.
{"formula": "Cs2NaHoI6", "space_group": "I4/m", "property": "band gap", "method": {"name": "HSE06, without phonons or spin–orbit coupling, but for the values that name the coupling", "program": "our DFT code"}, "notes": ["HSE06's band edges were sought on its k-mesh, at points where the ground state's bands lie at or near their edges, and where its own levels pointed to a narrower gap. So a place that symmetry doesn't fix is usually taken from those bands, and is only rough.", "Real 4f levels can lie within the gap, and absorb light below it.", "Coordinates of k are in the reciprocal axes of the conventional cell.", "The remaining notes are on the crystal's structure and ground state.", "Ho is calculated as trivalent, with its 4f electrons held in the core, so their moment and levels are left out. Its PAW file is pslibrary's, regenerated with an added f projector that was set by agreement with VASP.", "The ground state's values with spin–orbit coupling are our DFT code's without it, plus the changes that VASP finds in r²SCAN, since our DFT code can't add it with our PAW files that hold 4f electrons in the core."], "caution": "The crystal's structure or ground state is in some doubt; see the notes after the results.", "values": {"band_gap_eV": 4.45, "gap_type": "direct", "valence_top_at": "near k = (0.2, 0.2, 0)", "conduction_bottom_at": "near k = (0.2, 0.2, 0)", "least_direct_gap_eV": 4.45, "band_gap_with_spin_orbit_eV": 4.15, "least_direct_gap_with_spin_orbit_eV": 4.15}, "structure": {"cell": {"a": 8.392, "c": 12.391}, "sites": [["Cs", "4d", 0, 0.5, 0.25], ["Na", "2a", 0, 0, 0], ["Ho", "2b", 0, 0, 0.5], ["I", "4e", 0, 0, 0.2571], ["I", "8h", 0.2019, 0.3063, 0]], "relaxed_in": "r²SCAN+rVV10", "starting_structure": "a calculated one, made by putting other elements into a structure from the Materials Project or the Crystallography Open Database and relaxing it with the learned potential PET-OMat"}, "ground_state": {"method": "r²SCAN+rVV10", "program": "our DFT code", "energy_above_hull_meV_per_atom": 3, "band_gap_eV": 3.84, "band_gap_with_spin_orbit_eV": 3.54, "magnetic_order_without_4f_moments": "none"}, "notes_on_the_results": {"notes": ["The valence bands are as high at the zone-boundary point k = (0.5, 0.5, 0), to within 0.01 eV.", "The conduction bands are as low at Γ, to within 0.01 eV.", "The gap with spin–orbit coupling is HSE06's, less the 0.30 eV that the coupling takes from the gap in VASP's r²SCAN on this structure. That is only an estimate, and may be too wide, since VASP's band edges weren't searched for. The least direct gap with it is estimated in the same way. The coupling can't be added in our DFT code, since our PAW files with 4f electrons in the core are only scalar-relativistic.", "The remaining notes are on the crystal's structure and ground state.", "The ground state's band edges weren't searched for again with spin–orbit coupling, so its gap with that may be too wide."], "on_the_method": {"known_error": "In our tests on ten ionic halides to which it gave 4 to 6 eV, HSE06 was 1.1 to 2.6 eV narrower than the measured band gap."}}, "run_times": {"this_property": ["Our DFT code, HSE06 single point with band energies (10 atoms, 16 k-points, bands at 4 k-points): 1.7 min on 16 vCPUs (Intel Xeon)."]}}